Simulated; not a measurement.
{"formula": "K2WCl2F4", "space_group": "C2/m", "property": "electric field gradients and quadrupole couplings", "method": {"name": "r²SCAN+U (U = 3 eV on W)", "program": "dft", "known_error": "In our tests on 74 crystals, none a known magnet or with a U, 83 quadrupole couplings lay typically 10% from the measured ones, but small ones can be far off, and in four salts with nearly degenerate d orbitals Fe's Mössbauer splittings were mostly 1.6 to 3 times too large."}, "notes": ["The gradients are for atoms at rest. Vzz is the tensor's principal value of largest size. A coupling is the size of eQVzz/h, for the isotope's tabulated quadrupole moment Q (Stone, IAEA, INDC(NDS)-0833, 2021).", "Spin–orbit coupling is left out, which can move the gradients at and beside W. In our tests it moved some heavy elements' by next to nothing, and Bi's in Bi₂Se₃ by over half.", "We haven't compared a gradient at W with measurement, so the known error doesn't cover it.", "The gradients are those of the magnetic state, whose order, uneven filling of the orbitals or slight distortion can give a site a gradient or an asymmetry that the structure's symmetry forbids. Where it makes a site's atoms differ, the largest is given. An NQR line leaves out the hyperfine field of that order, which would split it.", "The remaining notes are on the crystal's structure and ground state.", "The gap in r²SCAN+U may be too narrow, but a U on Mo or W can also open a gap in a crystal that is really a metal.", "The magnetic orders were compared without spin–orbit coupling, which is strong on W, and can change which is lowest.", "r²SCAN+U can choose the wrong magnetic order, or give one to a crystal that really has none."], "caution": "The crystal's structure or ground state is in some doubt; see the notes after the results.", "structure": {"cell": {"a": 11.896, "b": 5.975, "c": 5.042, "beta": 93.68}, "sites": [["K", "4i", 0.362, 0, 0.3477], ["W", "2a", 0, 0, 0], ["Cl", "4i", 0.1869, 0, 0.8222], ["F", "8j", 0.0493, 0.2371, 0.2472]], "relaxed_in": "r²SCAN+U (U = 3 eV on W)", "starting_structure": "a calculated one from the Alexandria database"}, "values": {"sites": {"K": {"Vzz_1e21_V_per_m2": 1.31, "asymmetry": 0.78, "isotope": "39K", "quadrupole_coupling_size_MHz": 1.91, "highest_NQR_line_MHz": 1.05}, "W": {"Vzz_1e21_V_per_m2": 10.0, "asymmetry": 0.34}, "Cl": {"Vzz_1e21_V_per_m2": 12.5, "asymmetry": 0.04, "Vzz_axis": "towards a neighbouring W", "isotope": "35Cl", "quadrupole_coupling_size_MHz": 24.6, "highest_NQR_line_MHz": 12.3}, "F": {"Vzz_1e21_V_per_m2": 8.0, "asymmetry": 0.65}}}, "ground_state": {"method": "r²SCAN+U", "program": "dft", "energy_above_hull_meV_per_atom": 0, "magnetic_order": "antiferromagnetic", "kind_of_order_is_decided_in_this_method": false}, "notes_on_the_results": {"notes": ["By Löwdin's projections, Cl's p orbital along the axis of Vzz holds 1.72 electrons, and the two across it 1.94 each on average. These counts move charge from anions to cations, so they compare only between sites with like neighbours, and to about 0.03 electron. In our tests such counts followed large changes of a gradient, but not always those of about 10%.", "The remaining notes are on the crystal's structure and ground state.", "The lowest calculated mixture of competing phases rests on the fitted energy of W, with which that metal's compounds are usually off by 0.1 eV for each of its atoms, and seldom by over 0.3. Alloys and other metal-rich compounds of W are left out in r²SCAN+U, and one of them might lower the mixture.", "The magnetic order is undecided, since the lowest states are too close to rank with confidence.", "The gap depends on the order: in r²SCAN+U and on the same k-points, another state, with a net moment of 2.0 μB per formula unit, has a gap that is 0.14 eV narrower.", "The electrons with a U may settle in several states, and this is the lowest that a search found in this cell."]}, "run_times": {"this_property": ["r²SCAN+U single point with electric field gradients (18 atoms, 120 k-points, spin-polarised): 40 s on 16 vCPUs (Intel Xeon).", "r²SCAN+U single point (18 atoms, 120 k-points, spin-polarised): 63 s on 16 vCPUs (Intel Xeon).", "Together these used 27 vCPU-minutes."]}}